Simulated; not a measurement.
{"series": "P in place of an atom near conductors' faces", "what_changes": "the face and the site", "about": "These values are gathered from the members' own records, and the series may have further members that aren't given here. A pair of members is compared in the methods that have both. The methods disagree on it if two put it in opposite orders, each by more than any stated margin, and it's otherwise too close to tell if one is within that margin. Signs are counted likewise. A percentage is null where the mean size is within the margin. Agreement between methods doesn't show that they're right.", "quantities": [{"quantity": "the formation energy at the inner site, in eV", "methods_and_checks": ["Plane-wave PAW DFT in VASP 6.6.1, with its usual datasets at 450 eV. rev-vdW-DF2 made the structures, from the proposals of the learned potential PET-MAD. RPBE, BEEF-vdW and r²SCAN+rVV10 are single points on those, with all lengths scaled to each one's own lattice. The face is an ideal one, in a small cell with no other defect, and energies are electronic unless they say otherwise. The outer site is that element's outermost, and the inner one the deepest that was calculated on the same sublattice, each with its depth under the face's outermost atoms. B, C, N, O, P, S, the halogens, Ga, As, In and Sb are counted from their hydrides less H2, H from H2, Mn from its free atom, and the rest from their solids. Our check against measurements, mostly quoted ones, had only lone atoms in pure metals, with no halogen and only two on a lattice site. It added the interstitials' zero-point energies. For the deepest H's energy against the enthalpy of solution in the bulk, in 14 cases (H), rev-vdW-DF2 was off by a mean 0.11 eV (24% of their mean size), and by 21% in the changes between them, which met our mark. The first figure is 42% in RPBE, 52% in BEEF-vdW and 23% in r²SCAN+rVV10. For the face's state against the deepest, beside the enthalpy of segregation, in 15 cases (C, S, Si and H), rev-vdW-DF2 was off by a mean 0.29 eV (23% of their mean size), and by 56% in the changes between them, which missed our mark. The first figure is 25% in RPBE, 25% in BEEF-vdW and 30% in r²SCAN+rVV10. Those on a lattice site were off by 0.70 eV (50%) and 0.75 eV (79%), against measurements that we had marked beforehand as weak."], "members": [{"member": "Al at 0.0 and 4.1 Å in CoAl(110)"}, {"member": "Al at 0.0 and 4.2 Å in NiAl(110)"}, {"member": "Al at 0.0 and 4.2 Å in RuAl(110)", "RPBE": 0.06}, {"member": "Al at 0.0 and 4.3 Å in RhAl(110)", "rev-vdW-DF2": 1.76, "RPBE": 2.24, "BEEF-vdW": 2.0, "r²SCAN+rVV10": 2.14}, {"member": "Al at 0.0 and 4.4 Å in IrAl(110)", "rev-vdW-DF2": 2.43, "RPBE": 2.87, "BEEF-vdW": 2.63, "r²SCAN+rVV10": 2.92}, {"member": "Al at 0.0 and 4.7 Å in Al(111)", "rev-vdW-DF2": 0.08}, {"member": "Al at 0.0 and 4.7 Å in θ-CuAl₂(001)", "RPBE": 0.8}, {"member": "Al at 0.0 and 4.9 Å in Al₃Sc(111)", "BEEF-vdW": -0.1}, {"member": "Al at 0.0 and 5.3 Å in Al₃Ta(110)"}, {"member": "Al at 0.0 and 5.4 Å in Al₃Ti(110)", "RPBE": -0.06}, {"member": "Al at 0.0 and 5.5 Å in γ-TiAl(110)"}, {"member": "Al at 0.0 and 5.7 Å in NiAl(100)", "note": "The clean slab may be a magnet, as its test with spin gave no usable energy. The state at 0.0 Å isn't the lowest that was found. A structure with the guest over 2.4 Å from the site lies 0.52 eV lower, in rev-vdW-DF2 on the structures' mesh, and such structures weren't sought for themselves. The state at 5.7 Å may be a magnet, as its test with spin gave no usable energy."}, {"member": "Al at 0.0 and 5.8 Å in RuAl(100)", "RPBE": 0.09}, {"member": "Co at 0.0 and 3.8 Å in CoSi₂(110)", "rev-vdW-DF2": 1.34, "RPBE": 1.73, "BEEF-vdW": 1.46, "r²SCAN+rVV10": 1.34}, {"member": "Co at 0.0 and 4.0 Å in Co(0001)", "r²SCAN+rVV10": -0.6}, {"member": "Co at 0.2 and 4.1 Å in CoAl(110)", "note": "At 0.2 Å the guest lies 2.1 Å off the site, beside or over the vacancy, rather than in it.", "rev-vdW-DF2": 2.07, "RPBE": 2.45, "BEEF-vdW": 2.25, "r²SCAN+rVV10": 2.48}, {"member": "Co at 0.7 and 3.8 Å in CoSi₂(111)", "rev-vdW-DF2": 1.27, "RPBE": 1.64, "BEEF-vdW": 1.42}, {"member": "Cu at 0.0 and 3.7 Å in Cu(110)", "BEEF-vdW": 0.09, "r²SCAN+rVV10": 0.0}, {"member": "Cu at 0.0 and 4.1 Å in Cu(111)", "BEEF-vdW": 0.04, "r²SCAN+rVV10": -0.05}, {"member": "Cu at 0.0 and 5.4 Å in Cu(100)", "BEEF-vdW": -0.01}, {"member": "Cu at 1.0 and 3.5 Å in θ-CuAl₂(001)", "note": "At 1.0 Å the guest lies 2.1 Å off the site, beside or over the vacancy, rather than in it."}, {"member": "Ir at 0.0 and 3.8 Å in Ir(100)", "note": "At 0.0 Å the guest lies 2.2 Å off the site, beside or over the vacancy, rather than in it.", "RPBE": 1.56, "BEEF-vdW": 1.22}, {"member": "Ir at 0.0 and 4.4 Å in Ir(111)", "rev-vdW-DF2": 1.04, "RPBE": 1.45, "r²SCAN+rVV10": 1.27}, {"member": "Ir at 0.0 and 4.6 Å in Ir(211)", "note": "The state at 2.2 Å isn't the lowest that was found. A structure with the guest over 2.4 Å from the site lies 2.04 eV lower, in rev-vdW-DF2 on the structures' mesh, and such structures weren't sought for themselves.", "RPBE": 1.51, "r²SCAN+rVV10": 1.3}, {"member": "Ir at 0.3 and 4.4 Å in IrAl(110)", "note": "At 0.3 Å the guest lies 2.0 Å off the site, beside or over the vacancy, rather than in it.", "rev-vdW-DF2": 2.89, "RPBE": 3.32, "BEEF-vdW": 3.13, "r²SCAN+rVV10": 3.55}, {"member": "Ir at 0.6 and 3.5 Å in IrSi(011)", "note": "At 0.6 Å the guest lies 1.6 Å off the site, beside or over the vacancy, rather than in it. The state at 0.8 Å isn't the lowest that was found. A structure with the guest over 2.4 Å from the site lies 0.31 eV lower, in rev-vdW-DF2 on the structures' mesh, and such structures weren't sought for themselves. The state at 3.5 Å has a whole plane of the film shifted sideways by 0.4 Å, so its energy may depend on the slab's size.", "rev-vdW-DF2": 1.45, "RPBE": 2.0, "BEEF-vdW": 1.88, "r²SCAN+rVV10": 1.95}, {"member": "Mo at 0.0 and 4.0 Å in Mo(321)", "RPBE": 0.4, "BEEF-vdW": 0.06, "r²SCAN+rVV10": 0.09}, {"member": "Mo at 0.0 and 4.4 Å in Mo(110)", "BEEF-vdW": -0.05, "r²SCAN+rVV10": -0.01}, {"member": "Mo at 0.0 and 4.6 Å in Mo(100)", "note": "The state at 0.0 Å isn't the lowest that was found. A structure with the guest over 2.4 Å from the site lies 0.22 eV lower, in rev-vdW-DF2 on the structures' mesh, and such structures weren't sought for themselves.", "rev-vdW-DF2": 0.1}, {"member": "Mo at 0.0 and 5.2 Å in Mo(111)", "rev-vdW-DF2": -0.02}, {"member": "Mo at 0.1 and 4.6 Å in tetragonal MoSi₂(110)", "note": "At 0.1 Å the guest lies 1.7 Å off the site, beside or over the vacancy, rather than in it. At 4.6 Å the guest lies 0.8 Å off the site, beside or over the vacancy, rather than in it. The state at 0.1 Å isn't the lowest that was found. A structure with the guest over 2.4 Å from the site lies 0.78 eV lower, in rev-vdW-DF2 on the structures' mesh, and such structures weren't sought for themselves. The state at 2.3 Å isn't the lowest that was found. A structure with one of the film's atoms moved by over 1.5 Å lies 0.37 eV lower, in rev-vdW-DF2 on the structures' mesh, and such structures weren't sought for themselves.", "rev-vdW-DF2": 4.15, "RPBE": 4.72, "BEEF-vdW": 4.57, "r²SCAN+rVV10": 5.03}, {"member": "Mo at 0.6 and 4.1 Å in Mo₃Si(110)", "note": "At 0.6 Å the guest lies 2.3 Å off the site, beside or over the vacancy, rather than in it.", "r²SCAN+rVV10": 1.0}, {"member": "Mo at 1.1 and 5.0 Å in tetragonal MoSi₂(112)", "note": "At 1.1 Å the guest lies 2.2 Å off the site, beside or over the vacancy, rather than in it. The state at 3.1 Å isn't the lowest that was found. A structure with one of the film's atoms moved by over 1.5 Å lies 0.53 eV lower, in rev-vdW-DF2 on the structures' mesh, and such structures weren't sought for themselves.", "rev-vdW-DF2": 4.1, "RPBE": 4.62, "BEEF-vdW": 4.46, "r²SCAN+rVV10": 5.02}, {"member": "Mo at 1.2 and 4.6 Å in hexagonal MoSi₂(10-11)", "note": "At 1.2 Å the guest lies 1.8 Å off the site, beside or over the vacancy, rather than in it. The state at 1.2 Å has one of the film's atoms 1.4 Å off its site, so its energy includes that rearrangement. The state at 1.7 Å isn't the lowest that was found. A structure with the guest over 2.4 Å from the site lies 0.31 eV lower, in rev-vdW-DF2 on the structures' mesh, and such structures weren't sought for themselves. The state at 2.4 Å isn't the lowest that was found. A structure with one of the film's atoms moved by over 1.5 Å lies 0.86 eV lower, in rev-vdW-DF2 on the structures' mesh, and such structures weren't sought for themselves.", "rev-vdW-DF2": 3.85, "RPBE": 4.35, "BEEF-vdW": 4.2, "r²SCAN+rVV10": 4.56}, {"member": "N at 0.0 and 4.3 Å in TiN(100)", "note": "At 0.0 Å the guest lies 1.0 Å off the site, beside or over the vacancy, rather than in it.", "rev-vdW-DF2": 3.45, "RPBE": 3.11, "BEEF-vdW": 3.16, "r²SCAN+rVV10": 3.65}, {"member": "N at 0.0 and 4.8 Å in ε-TaN(10-11)", "rev-vdW-DF2": 3.13, "RPBE": 2.83, "BEEF-vdW": 2.87, "r²SCAN+rVV10": 3.27}, {"member": "Nb at 0.0 and 4.6 Å in Nb(110)", "rev-vdW-DF2": -1.53, "RPBE": -0.9, "BEEF-vdW": -1.24, "r²SCAN+rVV10": -1.54}, {"member": "Nb at 0.7 and 4.1 Å in NbSi₂(10-12)", "note": "At 0.7 Å the guest lies 2.0 Å off the site, beside or over the vacancy, rather than in it. At 4.1 Å the guest lies 0.9 Å off the site, beside or over the vacancy, rather than in it. The state at 3.3 Å isn't the lowest that was found. A structure with one of the film's atoms moved by over 1.5 Å lies 0.38 eV lower, in rev-vdW-DF2 on the structures' mesh, and such structures weren't sought for themselves. The state at 4.1 Å isn't the lowest that was found. A structure with one of the film's atoms moved by over 1.5 Å lies 0.23 eV lower, in rev-vdW-DF2 on the structures' mesh, and such structures weren't sought for themselves.", "rev-vdW-DF2": 3.47, "RPBE": 3.97, "BEEF-vdW": 3.81, "r²SCAN+rVV10": 4.11}, {"member": "Ni at 0.0 and 4.0 Å in Ni(111)", "rev-vdW-DF2": -1.27, "BEEF-vdW": -1.01}, {"member": "Ni at 0.0 and 4.4 Å in δ-Ni₂Si(100)", "note": "The clean slab may be a magnet, as its test with spin gave no usable energy. The state at 0.0 Å isn't the lowest that was found. A structure with the guest over 2.4 Å from the site lies 0.12 eV lower, in rev-vdW-DF2 on the structures' mesh, and such structures weren't sought for themselves.", "rev-vdW-DF2": 1.89, "RPBE": 2.31, "BEEF-vdW": 2.08, "r²SCAN+rVV10": 2.29}, {"member": "Ni at 0.0 and 5.2 Å in Ni(100)", "rev-vdW-DF2": -1.31, "RPBE": -0.71, "BEEF-vdW": -1.05}, {"member": "Ni at 0.1 and 5.0 Å in NiSi(010)", "note": "At 0.1 Å the guest lies 1.8 Å off the site, beside or over the vacancy, rather than in it. The state at 0.1 Å isn't the lowest that was found. A structure with one of the film's atoms moved by over 1.5 Å lies 0.07 eV lower, in rev-vdW-DF2 on the structures' mesh, and such structures weren't sought for themselves. The state at 1.6 Å has one of the film's atoms 1.2 Å off its site, so its energy includes that rearrangement. The state at 1.6 Å isn't the lowest that was found. A structure with the guest over 2.4 Å from the site lies 1.29 eV lower, in rev-vdW-DF2 on the structures' mesh, and such structures weren't sought for themselves.", "rev-vdW-DF2": 2.6, "RPBE": 2.99, "BEEF-vdW": 2.71, "r²SCAN+rVV10": 3.02}, {"member": "Ni at 0.2 and 4.2 Å in NiAl(110)", "note": "At 0.2 Å the guest lies 1.3 Å off the site, beside or over the vacancy, rather than in it.", "rev-vdW-DF2": 1.89, "RPBE": 2.3, "BEEF-vdW": 2.07, "r²SCAN+rVV10": 2.24}, {"member": "Ni at 0.3 and 4.0 Å in NiSi(111)", "note": "At 0.3 Å the guest lies 1.8 Å off the site, beside or over the vacancy, rather than in it. The state at 1.7 Å has one of the film's atoms 1.4 Å off its site, so its energy includes that rearrangement. The state at 1.7 Å isn't the lowest that was found.", "rev-vdW-DF2": 2.26, "RPBE": 2.65, "BEEF-vdW": 2.38, "r²SCAN+rVV10": 2.59}, {"member": "Ni at 1.4 and 4.3 Å in NiAl(100)", "note": "The clean slab may be a magnet, as its test with spin gave no usable energy. The state at 1.4 Å isn't the lowest that was found. A structure with the guest over 2.4 Å from the site lies 2.65 eV lower, in rev-vdW-DF2 on the structures' mesh, and such structures weren't sought for themselves.", "rev-vdW-DF2": 1.95, "RPBE": 2.36, "BEEF-vdW": 2.14, "r²SCAN+rVV10": 2.34}, {"member": "Pd at 0.0 and 3.9 Å in Pd(100)", "rev-vdW-DF2": -1.3, "BEEF-vdW": -1.05, "r²SCAN+rVV10": -1.21}, {"member": "Pd at 0.0 and 4.5 Å in Pd(111)", "rev-vdW-DF2": -1.28, "RPBE": -0.81, "BEEF-vdW": -1.08}, {"member": "Pt at 0.0 and 4.6 Å in Pt(111)", "note": "At 0.0 Å the guest lies 0.8 Å off the site, beside or over the vacancy, rather than in it.", "RPBE": -0.04}, {"member": "Pt at 1.0 and 4.0 Å in PtSi(011)", "note": "At 1.0 Å the guest lies 1.8 Å off the site, beside or over the vacancy, rather than in it.", "rev-vdW-DF2": 2.26, "RPBE": 2.71, "BEEF-vdW": 2.37, "r²SCAN+rVV10": 2.72}, {"member": "Rh at 0.0 and 3.7 Å in Rh(100)", "note": "The state at 1.8 Å isn't the lowest that was found. A structure with the guest over 2.4 Å from the site lies 0.49 eV lower, in rev-vdW-DF2 on the structures' mesh, and such structures weren't sought for themselves."}, {"member": "Rh at 0.0 and 4.3 Å in Rh(111)"}, {"member": "Rh at 0.0 and 4.5 Å in Rh(211)"}, {"member": "Rh at 0.0 and 5.2 Å in Rh(110)"}, {"member": "Rh at 0.2 and 4.3 Å in RhAl(110)", "note": "At 0.2 Å the guest lies 1.7 Å off the site, beside or over the vacancy, rather than in it. The state at 2.3 Å isn't the lowest that was found. A structure with one of the film's atoms moved by over 1.5 Å lies 0.08 eV lower, in rev-vdW-DF2 on the structures' mesh, and such structures weren't sought for themselves.", "rev-vdW-DF2": 3.15, "RPBE": 3.57, "BEEF-vdW": 3.36, "r²SCAN+rVV10": 3.73}, {"member": "Rh at 0.5 and 3.3 Å in MnP-type RhSi(011)", "note": "At 0.5 Å the guest lies 1.4 Å off the site, beside or over the vacancy, rather than in it. The state at 0.8 Å isn't the lowest that was found. A structure with the guest over 2.4 Å from the site lies 0.17 eV lower, in rev-vdW-DF2 on the structures' mesh, and such structures weren't sought for themselves. The state at 3.3 Å has a whole plane of the film shifted sideways by 0.4 Å, so its energy may depend on the slab's size.", "rev-vdW-DF2": 2.38, "RPBE": 2.94, "BEEF-vdW": 2.76, "r²SCAN+rVV10": 2.94}, {"member": "Ru at 0.0 and 3.9 Å in Ru(10-15)", "rev-vdW-DF2": 0.2}, {"member": "Ru at 0.0 and 4.2 Å in Ru(0001)"}, {"member": "Ru at 0.0 and 4.2 Å in RuAl(110)", "r²SCAN+rVV10": 0.9}, {"member": "Ru at 0.0 and 4.4 Å in Ru(10-11)", "rev-vdW-DF2": 0.2, "BEEF-vdW": 0.3}, {"member": "Ru at 0.0 and 4.6 Å in Ru(10-10)", "BEEF-vdW": 0.4}, {"member": "Ru at 1.3 and 4.3 Å in RuAl(100)", "note": "The state at 1.3 Å may be a magnet, as its test with spin gave no usable energy. The state at 1.3 Å isn't the lowest that was found. A structure with the guest over 2.4 Å from the site lies 1.01 eV lower, in rev-vdW-DF2 on the structures' mesh, and such structures weren't sought for themselves."}, {"member": "Sc at 0.0 and 4.8 Å in ScSi(010)", "note": "At 0.0 Å the guest lies 1.6 Å off the site, beside or over the vacancy, rather than in it. At 4.8 Å the guest lies 1.0 Å off the site, beside or over the vacancy, rather than in it. The state at 0.0 Å may be a magnet, as its test with spin gave no usable energy. The state at 0.0 Å isn't the lowest that was found. A structure with the guest over 2.4 Å from the site lies 1.01 eV lower, in rev-vdW-DF2 on the structures' mesh, and such structures weren't sought for themselves.", "rev-vdW-DF2": 2.62, "RPBE": 2.98, "BEEF-vdW": 2.79, "r²SCAN+rVV10": 2.98}, {"member": "Sc at 0.2 and 4.9 Å in Al₃Sc(111)", "note": "At 0.2 Å the guest lies 1.0 Å off the site, beside or over the vacancy, rather than in it. At 4.9 Å the guest lies 1.0 Å off the site, beside or over the vacancy, rather than in it.", "rev-vdW-DF2": 2.33, "RPBE": 2.71, "BEEF-vdW": 2.59, "r²SCAN+rVV10": 2.9}, {"member": "Si at 0.0 and 3.2 Å in Mo₃Si(110)", "BEEF-vdW": 0.4}, {"member": "Si at 0.0 and 3.8 Å in CoSi₂(110)", "BEEF-vdW": -0.05}, {"member": "Si at 0.0 and 4.1 Å in NbSi₂(10-12)", "RPBE": -0.02}, {"member": "Si at 0.0 and 4.2 Å in MnP-type RhSi(011)", "BEEF-vdW": 0.02, "r²SCAN+rVV10": -0.03}, {"member": "Si at 0.0 and 4.2 Å in TaSi₂(10-12)"}, {"member": "Si at 0.0 and 4.4 Å in C54-TiSi₂(111)"}, {"member": "Si at 0.0 and 4.4 Å in tetragonal MoSi₂(112)", "BEEF-vdW": -0.1, "r²SCAN+rVV10": -0.06}, {"member": "Si at 0.0 and 4.4 Å in tetragonal WSi₂(112)", "BEEF-vdW": -0.08, "r²SCAN+rVV10": -0.06}, {"member": "Si at 0.0 and 4.5 Å in IrSi(011)", "rev-vdW-DF2": 0.01, "BEEF-vdW": 0.2}, {"member": "Si at 0.0 and 4.5 Å in hexagonal MoSi₂(10-11)", "rev-vdW-DF2": -0.08}, {"member": "Si at 0.0 and 4.5 Å in tetragonal MoSi₂(110)", "BEEF-vdW": 0.02, "r²SCAN+rVV10": 0.03}, {"member": "Si at 0.0 and 4.6 Å in C54-TiSi₂(131)"}, {"member": "Si at 0.0 and 4.9 Å in NiSi(111)", "BEEF-vdW": 0.01, "r²SCAN+rVV10": -0.04}, {"member": "Si at 0.0 and 5.0 Å in NiSi(010)", "note": "The state at 0.0 Å may be a magnet, as its test with spin gave no usable energy.", "RPBE": 0.3, "BEEF-vdW": -0.02, "r²SCAN+rVV10": -0.07}, {"member": "Si at 0.0 and 5.0 Å in TiSi(210)", "r²SCAN+rVV10": -0.7}, {"member": "Si at 0.0 and 5.1 Å in PtSi(011)"}, {"member": "Si at 0.0 and 5.1 Å in Ti₅Si₃(0001)", "r²SCAN+rVV10": -1.23}, {"member": "Si at 0.0 and 5.4 Å in C49-TiSi₂(021)", "RPBE": -0.1}, {"member": "Si at 0.0 and 5.6 Å in ZrSi₂(021)", "rev-vdW-DF2": -0.7}, {"member": "Si at 0.0 and 6.1 Å in CoSi₂(111)", "BEEF-vdW": -0.05}, {"member": "Si at 0.4 and 5.4 Å in ScSi(010)", "note": "The state at 2.1 Å may be a magnet, as its test with spin gave no usable energy. The state at 5.4 Å may be a magnet, as its test with spin gave no usable energy."}, {"member": "Si at 0.6 and 3.5 Å in δ-Ni₂Si(100)", "note": "The clean slab may be a magnet, as its test with spin gave no usable energy.", "rev-vdW-DF2": -0.03}, {"member": "Ta at 0.6 and 3.7 Å in ε-TaN(10-11)", "note": "At 0.6 Å the guest lies 2.3 Å off the site, beside or over the vacancy, rather than in it. The state at 0.9 Å isn't the lowest that was found. A structure with one of the film's atoms moved by over 1.5 Å lies 0.61 eV lower, in rev-vdW-DF2 on the structures' mesh, and such structures weren't sought for themselves. The state at 3.7 Å isn't the lowest that was found. A structure with one of the film's atoms moved by over 1.5 Å lies 0.97 eV lower, in rev-vdW-DF2 on the structures' mesh, and such structures weren't sought for themselves.", "rev-vdW-DF2": 5.27, "RPBE": 5.44, "BEEF-vdW": 5.2, "r²SCAN+rVV10": 5.87}, {"member": "Ta at 0.8 and 4.2 Å in TaSi₂(10-12)", "note": "At 0.8 Å the guest lies 2.1 Å off the site, beside or over the vacancy, rather than in it. At 4.2 Å the guest lies 0.9 Å off the site, beside or over the vacancy, rather than in it. The state at 1.2 Å isn't the lowest that was found. A structure with the guest over 2.4 Å from the site lies 0.44 eV lower, in rev-vdW-DF2 on the structures' mesh, and such structures weren't sought for themselves. The state at 3.3 Å isn't the lowest that was found. A structure with one of the film's atoms moved by over 1.5 Å lies 0.65 eV lower, in rev-vdW-DF2 on the structures' mesh, and such structures weren't sought for themselves. The state at 4.2 Å isn't the lowest that was found. A structure with one of the film's atoms moved by over 1.5 Å lies 0.33 eV lower, in rev-vdW-DF2 on the structures' mesh, and such structures weren't sought for themselves.", "rev-vdW-DF2": 3.45, "RPBE": 3.95, "BEEF-vdW": 3.81, "r²SCAN+rVV10": 4.13}, {"member": "Ta at 1.3 and 4.0 Å in Al₃Ta(110)", "note": "At 1.3 Å the guest lies 1.6 Å off the site, beside or over the vacancy, rather than in it. At 4.0 Å the guest lies 1.5 Å off the site, beside or over the vacancy, rather than in it.", "rev-vdW-DF2": 1.6, "RPBE": 2.15, "BEEF-vdW": 1.98, "r²SCAN+rVV10": 2.31}, {"member": "Ti at 0.0 and 4.5 Å in Ti(0001)", "note": "The clean slab is 0.02 eV lower with spin in rev-vdW-DF2, with a moment of 5.1 μB. Every method's energy includes that gain, and the structure wasn't relaxed with it. The state at 2.2 Å may be a magnet, as its test with spin gave no usable energy.", "rev-vdW-DF2": -2.44, "RPBE": -1.62, "BEEF-vdW": -2.05, "r²SCAN+rVV10": -2.3}, {"member": "Ti at 0.0 and 4.6 Å in C54-TiSi₂(131)", "note": "The state at 0.0 Å isn't the lowest that was found. A structure with the guest over 2.4 Å from the site lies 0.28 eV lower, in rev-vdW-DF2 on the structures' mesh, and such structures weren't sought for themselves. The state at 0.6 Å may be a magnet, as its test with spin gave no usable energy. The state at 0.6 Å isn't the lowest that was found. A structure with the guest over 2.4 Å from the site lies 0.35 eV lower, in rev-vdW-DF2 on the structures' mesh, and such structures weren't sought for themselves. The state at 2.8 Å isn't the lowest that was found. A structure with one of the film's atoms moved by over 1.5 Å lies 0.37 eV lower, in rev-vdW-DF2 on the structures' mesh, and such structures weren't sought for themselves.", "rev-vdW-DF2": 3.3, "RPBE": 3.73, "BEEF-vdW": 3.61, "r²SCAN+rVV10": 3.88}, {"member": "Ti at 0.2 and 4.2 Å in TiN(100)", "note": "At 0.2 Å the guest lies 1.6 Å off the site, beside or over the vacancy, rather than in it.", "rev-vdW-DF2": 5.68, "RPBE": 5.84, "BEEF-vdW": 5.62, "r²SCAN+rVV10": 6.27}, {"member": "Ti at 0.2 and 5.1 Å in Ti₅Si₃(0001)", "note": "At 0.2 Å the guest lies 1.8 Å off the site, beside or over the vacancy, rather than in it. At 5.1 Å the guest lies 1.8 Å off the site, beside or over the vacancy, rather than in it. The state at 1.1 Å wasn't fully relaxed, and has a force of 0.08 eV/Å."}, {"member": "Ti at 0.4 and 5.1 Å in TiSi(210)", "note": "At 5.1 Å the guest lies 0.8 Å off the site, beside or over the vacancy, rather than in it. The state at 3.1 Å isn't the lowest that was found. A structure with one of the film's atoms moved by over 1.5 Å lies 0.15 eV lower, in rev-vdW-DF2 on the structures' mesh, and such structures weren't sought for themselves.", "rev-vdW-DF2": 3.17, "RPBE": 3.59, "BEEF-vdW": 3.41, "r²SCAN+rVV10": 3.72}, {"member": "Ti at 1.0 and 4.5 Å in C49-TiSi₂(021)", "note": "At 1.0 Å the guest lies 1.8 Å off the site, beside or over the vacancy, rather than in it. At 4.5 Å the guest lies 0.9 Å off the site, beside or over the vacancy, rather than in it. The state at 1.0 Å isn't the lowest that was found. A structure with the guest over 2.4 Å from the site lies 0.47 eV lower, in rev-vdW-DF2 on the structures' mesh, and such structures weren't sought for themselves. The state at 1.3 Å isn't the lowest that was found. A structure with the guest over 2.4 Å from the site lies 0.42 eV lower, in rev-vdW-DF2 on the structures' mesh, and such structures weren't sought for themselves. The state at 4.5 Å isn't the lowest that was found. A structure with one of the film's atoms moved by over 1.5 Å lies 1.20 eV lower, in rev-vdW-DF2 on the structures' mesh, and such structures weren't sought for themselves.", "rev-vdW-DF2": 4.13, "RPBE": 4.51, "BEEF-vdW": 4.36, "r²SCAN+rVV10": 4.85}, {"member": "Ti at 1.0 and 4.7 Å in C54-TiSi₂(111)", "note": "At 1.0 Å the guest lies 1.8 Å off the site, beside or over the vacancy, rather than in it. The state at 1.0 Å isn't the lowest that was found. A structure with the guest over 2.4 Å from the site lies 0.04 eV lower, in rev-vdW-DF2 on the structures' mesh, and such structures weren't sought for themselves. The state at 1.8 Å isn't the lowest that was found. A structure with the guest over 2.4 Å from the site lies 0.47 eV lower, in rev-vdW-DF2 on the structures' mesh, and such structures weren't sought for themselves.", "rev-vdW-DF2": 3.59, "RPBE": 4.02, "BEEF-vdW": 3.88, "r²SCAN+rVV10": 4.21}, {"member": "Ti at 1.3 and 4.0 Å in Al₃Ti(110)", "note": "At 1.3 Å the guest lies 1.7 Å off the site, beside or over the vacancy, rather than in it. At 4.0 Å the guest lies 1.6 Å off the site, beside or over the vacancy, rather than in it.", "rev-vdW-DF2": 1.28, "RPBE": 1.82, "BEEF-vdW": 1.65, "r²SCAN+rVV10": 1.83}, {"member": "Ti at 1.3 and 4.2 Å in γ-TiAl(110)", "RPBE": 0.0}, {"member": "W at 0.0 and 4.4 Å in W(110)"}, {"member": "W at 0.0 and 4.6 Å in W(100)", "note": "The state at 0.0 Å isn't the lowest that was found. A structure with the guest over 2.4 Å from the site lies 0.67 eV lower, in rev-vdW-DF2 on the structures' mesh, and such structures weren't sought for themselves.", "rev-vdW-DF2": 1.41, "RPBE": 1.98, "BEEF-vdW": 1.69, "r²SCAN+rVV10": 1.82}, {"member": "W at 1.2 and 5.1 Å in tetragonal WSi₂(112)", "note": "At 1.2 Å the guest lies 2.3 Å off the site, beside or over the vacancy, rather than in it. The state at 3.1 Å isn't the lowest that was found. A structure with one of the film's atoms moved by over 1.5 Å lies 0.76 eV lower, in rev-vdW-DF2 on the structures' mesh, and such structures weren't sought for themselves.", "rev-vdW-DF2": 3.54, "RPBE": 4.05, "BEEF-vdW": 3.88, "r²SCAN+rVV10": 4.41}, {"member": "Zr at 1.1 and 4.6 Å in ZrSi₂(021)", "note": "At 1.1 Å the guest lies 1.0 Å off the site, beside or over the vacancy, rather than in it. At 4.6 Å the guest lies 0.8 Å off the site, beside or over the vacancy, rather than in it. The state at 1.1 Å has a whole plane of the film shifted sideways by 0.3 Å, so its energy may depend on the slab's size. The state at 1.1 Å isn't the lowest that was found. A structure with one of the film's atoms moved by over 1.5 Å lies 0.59 eV lower, in rev-vdW-DF2 on the structures' mesh, and such structures weren't sought for themselves. The state at 4.6 Å isn't the lowest that was found. A structure with one of the film's atoms moved by over 1.5 Å lies 0.27 eV lower, in rev-vdW-DF2 on the structures' mesh, and such structures weren't sought for themselves.", "rev-vdW-DF2": 3.73, "RPBE": 4.12, "BEEF-vdW": 3.96, "r²SCAN+rVV10": 4.28}]}, {"quantity": "the energy at the outer site over that at the inner, in eV", "methods_and_checks": ["Plane-wave PAW DFT in VASP 6.6.1, with its usual datasets at 450 eV. rev-vdW-DF2 made the structures, from the proposals of the learned potential PET-MAD. RPBE, BEEF-vdW and r²SCAN+rVV10 are single points on those, with all lengths scaled to each one's own lattice. The face is an ideal one, in a small cell with no other defect, and energies are electronic unless they say otherwise. The outer site is that element's outermost, and the inner one the deepest that was calculated on the same sublattice, each with its depth under the face's outermost atoms. B, C, N, O, P, S, the halogens, Ga, As, In and Sb are counted from their hydrides less H2, H from H2, Mn from its free atom, and the rest from their solids. Our check against measurements, mostly quoted ones, had only lone atoms in pure metals, with no halogen and only two on a lattice site. It added the interstitials' zero-point energies. For the deepest H's energy against the enthalpy of solution in the bulk, in 14 cases (H), rev-vdW-DF2 was off by a mean 0.11 eV (24% of their mean size), and by 21% in the changes between them, which met our mark. The first figure is 42% in RPBE, 52% in BEEF-vdW and 23% in r²SCAN+rVV10. For the face's state against the deepest, beside the enthalpy of segregation, in 15 cases (C, S, Si and H), rev-vdW-DF2 was off by a mean 0.29 eV (23% of their mean size), and by 56% in the changes between them, which missed our mark. The first figure is 25% in RPBE, 25% in BEEF-vdW and 30% in r²SCAN+rVV10. Those on a lattice site were off by 0.70 eV (50%) and 0.75 eV (79%), against measurements that we had marked beforehand as weak."], "members": [{"member": "Al at 0.0 and 4.1 Å in CoAl(110)", "rev-vdW-DF2": -0.99, "RPBE": -1.05, "BEEF-vdW": -1.06, "r²SCAN+rVV10": -1.27}, {"member": "Al at 0.0 and 4.2 Å in NiAl(110)", "RPBE": -1.03, "BEEF-vdW": -1.04, "r²SCAN+rVV10": -1.11}, {"member": "Al at 0.0 and 4.2 Å in RuAl(110)"}, {"member": "Al at 0.0 and 4.3 Å in RhAl(110)", "rev-vdW-DF2": -1.44, "BEEF-vdW": -1.49, "r²SCAN+rVV10": -1.67}, {"member": "Al at 0.0 and 4.4 Å in IrAl(110)", "rev-vdW-DF2": -1.7, "RPBE": -1.73, "BEEF-vdW": -1.75, "r²SCAN+rVV10": -2.01}, {"member": "Al at 0.0 and 4.7 Å in Al(111)", "RPBE": -0.4, "BEEF-vdW": -0.42}, {"member": "Al at 0.0 and 4.7 Å in θ-CuAl₂(001)", "rev-vdW-DF2": -0.61}, {"member": "Al at 0.0 and 4.9 Å in Al₃Sc(111)", "RPBE": -0.71, "r²SCAN+rVV10": -0.8}, {"member": "Al at 0.0 and 5.3 Å in Al₃Ta(110)", "rev-vdW-DF2": -0.9, "RPBE": -1.03, "BEEF-vdW": -1.04, "r²SCAN+rVV10": -1.11}, {"member": "Al at 0.0 and 5.4 Å in Al₃Ti(110)", "RPBE": -0.7}, {"member": "Al at 0.0 and 5.5 Å in γ-TiAl(110)", "BEEF-vdW": -0.86}, {"member": "Al at 0.0 and 5.7 Å in NiAl(100)", "note": "The clean slab may be a magnet, as its test with spin gave no usable energy. The state at 0.0 Å isn't the lowest that was found. A structure with the guest over 2.4 Å from the site lies 0.52 eV lower, in rev-vdW-DF2 on the structures' mesh, and such structures weren't sought for themselves. The state at 5.7 Å may be a magnet, as its test with spin gave no usable energy.", "RPBE": -1.28, "BEEF-vdW": -1.31, "r²SCAN+rVV10": -1.26}, {"member": "Al at 0.0 and 5.8 Å in RuAl(100)", "rev-vdW-DF2": 0.09, "RPBE": -0.05, "BEEF-vdW": -0.03}, {"member": "Co at 0.0 and 3.8 Å in CoSi₂(110)", "rev-vdW-DF2": -1.47, "BEEF-vdW": -1.38, "r²SCAN+rVV10": -1.53}, {"member": "Co at 0.0 and 4.0 Å in Co(0001)", "rev-vdW-DF2": -1.03, "RPBE": -1.0, "BEEF-vdW": -0.98}, {"member": "Co at 0.2 and 4.1 Å in CoAl(110)", "note": "At 0.2 Å the guest lies 2.1 Å off the site, beside or over the vacancy, rather than in it.", "rev-vdW-DF2": -2.47, "RPBE": -2.38, "BEEF-vdW": -2.38, "r²SCAN+rVV10": -2.88}, {"member": "Co at 0.7 and 3.8 Å in CoSi₂(111)", "RPBE": -0.71}, {"member": "Cu at 0.0 and 3.7 Å in Cu(110)", "RPBE": -1.04, "BEEF-vdW": -0.99, "r²SCAN+rVV10": -1.29}, {"member": "Cu at 0.0 and 4.1 Å in Cu(111)", "rev-vdW-DF2": -0.8, "BEEF-vdW": -0.72, "r²SCAN+rVV10": -1.01}, {"member": "Cu at 0.0 and 5.4 Å in Cu(100)", "rev-vdW-DF2": -0.7, "BEEF-vdW": -0.61}, {"member": "Cu at 1.0 and 3.5 Å in θ-CuAl₂(001)", "note": "At 1.0 Å the guest lies 2.1 Å off the site, beside or over the vacancy, rather than in it.", "rev-vdW-DF2": -1.34, "RPBE": -1.45, "BEEF-vdW": -1.46, "r²SCAN+rVV10": -1.62}, {"member": "Ir at 0.0 and 3.8 Å in Ir(100)", "note": "At 0.0 Å the guest lies 2.2 Å off the site, beside or over the vacancy, rather than in it.", "rev-vdW-DF2": -3.1, "RPBE": -3.19, "BEEF-vdW": -3.06, "r²SCAN+rVV10": -3.49}, {"member": "Ir at 0.0 and 4.4 Å in Ir(111)", "rev-vdW-DF2": -1.56, "RPBE": -1.47, "BEEF-vdW": -1.49, "r²SCAN+rVV10": -1.65}, {"member": "Ir at 0.0 and 4.6 Å in Ir(211)", "note": "The state at 2.2 Å isn't the lowest that was found. A structure with the guest over 2.4 Å from the site lies 2.04 eV lower, in rev-vdW-DF2 on the structures' mesh, and such structures weren't sought for themselves.", "rev-vdW-DF2": -3.07, "RPBE": -2.95, "BEEF-vdW": -2.95, "r²SCAN+rVV10": -3.29}, {"member": "Ir at 0.3 and 4.4 Å in IrAl(110)", "note": "At 0.3 Å the guest lies 2.0 Å off the site, beside or over the vacancy, rather than in it.", "rev-vdW-DF2": -2.22, "RPBE": -2.2, "BEEF-vdW": -2.17, "r²SCAN+rVV10": -2.61}, {"member": "Ir at 0.6 and 3.5 Å in IrSi(011)", "note": "At 0.6 Å the guest lies 1.6 Å off the site, beside or over the vacancy, rather than in it. The state at 0.8 Å isn't the lowest that was found. A structure with the guest over 2.4 Å from the site lies 0.31 eV lower, in rev-vdW-DF2 on the structures' mesh, and such structures weren't sought for themselves. The state at 3.5 Å has a whole plane of the film shifted sideways by 0.4 Å, so its energy may depend on the slab's size.", "rev-vdW-DF2": -0.98, "BEEF-vdW": -1.05}, {"member": "Mo at 0.0 and 4.0 Å in Mo(321)", "rev-vdW-DF2": -2.66, "RPBE": -2.73, "BEEF-vdW": -2.72, "r²SCAN+rVV10": -3.04}, {"member": "Mo at 0.0 and 4.4 Å in Mo(110)", "rev-vdW-DF2": -1.79, "RPBE": -1.82, "BEEF-vdW": -1.84, "r²SCAN+rVV10": -2.05}, {"member": "Mo at 0.0 and 4.6 Å in Mo(100)", "note": "The state at 0.0 Å isn't the lowest that was found. A structure with the guest over 2.4 Å from the site lies 0.22 eV lower, in rev-vdW-DF2 on the structures' mesh, and such structures weren't sought for themselves.", "rev-vdW-DF2": -2.51, "RPBE": -2.55, "BEEF-vdW": -2.55, "r²SCAN+rVV10": -2.75}, {"member": "Mo at 0.0 and 5.2 Å in Mo(111)", "rev-vdW-DF2": -2.5, "RPBE": -2.51, "BEEF-vdW": -2.54, "r²SCAN+rVV10": -2.79}, {"member": "Mo at 0.1 and 4.6 Å in tetragonal MoSi₂(110)", "note": "At 0.1 Å the guest lies 1.7 Å off the site, beside or over the vacancy, rather than in it. At 4.6 Å the guest lies 0.8 Å off the site, beside or over the vacancy, rather than in it. The state at 0.1 Å isn't the lowest that was found. A structure with the guest over 2.4 Å from the site lies 0.78 eV lower, in rev-vdW-DF2 on the structures' mesh, and such structures weren't sought for themselves. The state at 2.3 Å isn't the lowest that was found. A structure with one of the film's atoms moved by over 1.5 Å lies 0.37 eV lower, in rev-vdW-DF2 on the structures' mesh, and such structures weren't sought for themselves.", "rev-vdW-DF2": -3.42, "RPBE": -3.45, "BEEF-vdW": -3.55, "r²SCAN+rVV10": -3.89}, {"member": "Mo at 0.6 and 4.1 Å in Mo₃Si(110)", "note": "At 0.6 Å the guest lies 2.3 Å off the site, beside or over the vacancy, rather than in it."}, {"member": "Mo at 1.1 and 5.0 Å in tetragonal MoSi₂(112)", "note": "At 1.1 Å the guest lies 2.2 Å off the site, beside or over the vacancy, rather than in it. The state at 3.1 Å isn't the lowest that was found. A structure with one of the film's atoms moved by over 1.5 Å lies 0.53 eV lower, in rev-vdW-DF2 on the structures' mesh, and such structures weren't sought for themselves.", "rev-vdW-DF2": -2.12, "RPBE": -2.19, "BEEF-vdW": -2.24, "r²SCAN+rVV10": -2.61}, {"member": "Mo at 1.2 and 4.6 Å in hexagonal MoSi₂(10-11)", "note": "At 1.2 Å the guest lies 1.8 Å off the site, beside or over the vacancy, rather than in it. The state at 1.2 Å has one of the film's atoms 1.4 Å off its site, so its energy includes that rearrangement. The state at 1.7 Å isn't the lowest that was found. A structure with the guest over 2.4 Å from the site lies 0.31 eV lower, in rev-vdW-DF2 on the structures' mesh, and such structures weren't sought for themselves. The state at 2.4 Å isn't the lowest that was found. A structure with one of the film's atoms moved by over 1.5 Å lies 0.86 eV lower, in rev-vdW-DF2 on the structures' mesh, and such structures weren't sought for themselves.", "rev-vdW-DF2": -2.6, "RPBE": -2.62, "BEEF-vdW": -2.65, "r²SCAN+rVV10": -2.96}, {"member": "N at 0.0 and 4.3 Å in TiN(100)", "note": "At 0.0 Å the guest lies 1.0 Å off the site, beside or over the vacancy, rather than in it.", "rev-vdW-DF2": -3.64, "RPBE": -3.51, "BEEF-vdW": -3.46, "r²SCAN+rVV10": -3.89}, {"member": "N at 0.0 and 4.8 Å in ε-TaN(10-11)", "rev-vdW-DF2": -3.22, "RPBE": -2.97, "BEEF-vdW": -3.01, "r²SCAN+rVV10": -3.36}, {"member": "Nb at 0.0 and 4.6 Å in Nb(110)", "r²SCAN+rVV10": -0.71}, {"member": "Nb at 0.7 and 4.1 Å in NbSi₂(10-12)", "note": "At 0.7 Å the guest lies 2.0 Å off the site, beside or over the vacancy, rather than in it. At 4.1 Å the guest lies 0.9 Å off the site, beside or over the vacancy, rather than in it. The state at 3.3 Å isn't the lowest that was found. A structure with one of the film's atoms moved by over 1.5 Å lies 0.38 eV lower, in rev-vdW-DF2 on the structures' mesh, and such structures weren't sought for themselves. The state at 4.1 Å isn't the lowest that was found. A structure with one of the film's atoms moved by over 1.5 Å lies 0.23 eV lower, in rev-vdW-DF2 on the structures' mesh, and such structures weren't sought for themselves.", "rev-vdW-DF2": -2.0, "RPBE": -2.1, "BEEF-vdW": -2.23, "r²SCAN+rVV10": -2.37}, {"member": "Ni at 0.0 and 4.0 Å in Ni(111)", "rev-vdW-DF2": -0.86}, {"member": "Ni at 0.0 and 4.4 Å in δ-Ni₂Si(100)", "note": "The clean slab may be a magnet, as its test with spin gave no usable energy. The state at 0.0 Å isn't the lowest that was found. A structure with the guest over 2.4 Å from the site lies 0.12 eV lower, in rev-vdW-DF2 on the structures' mesh, and such structures weren't sought for themselves.", "rev-vdW-DF2": -2.33, "RPBE": -2.31, "BEEF-vdW": -2.38, "r²SCAN+rVV10": -2.72}, {"member": "Ni at 0.0 and 5.2 Å in Ni(100)", "r²SCAN+rVV10": -1.0}, {"member": "Ni at 0.1 and 5.0 Å in NiSi(010)", "note": "At 0.1 Å the guest lies 1.8 Å off the site, beside or over the vacancy, rather than in it. The state at 0.1 Å isn't the lowest that was found. A structure with one of the film's atoms moved by over 1.5 Å lies 0.07 eV lower, in rev-vdW-DF2 on the structures' mesh, and such structures weren't sought for themselves. The state at 1.6 Å has one of the film's atoms 1.2 Å off its site, so its energy includes that rearrangement. The state at 1.6 Å isn't the lowest that was found. A structure with the guest over 2.4 Å from the site lies 1.29 eV lower, in rev-vdW-DF2 on the structures' mesh, and such structures weren't sought for themselves.", "rev-vdW-DF2": -2.64, "RPBE": -2.6, "BEEF-vdW": -2.61, "r²SCAN+rVV10": -2.97}, {"member": "Ni at 0.2 and 4.2 Å in NiAl(110)", "note": "At 0.2 Å the guest lies 1.3 Å off the site, beside or over the vacancy, rather than in it.", "rev-vdW-DF2": -1.82, "RPBE": -1.76, "BEEF-vdW": -1.76, "r²SCAN+rVV10": -2.05}, {"member": "Ni at 0.3 and 4.0 Å in NiSi(111)", "note": "At 0.3 Å the guest lies 1.8 Å off the site, beside or over the vacancy, rather than in it. The state at 1.7 Å has one of the film's atoms 1.4 Å off its site, so its energy includes that rearrangement. The state at 1.7 Å isn't the lowest that was found.", "rev-vdW-DF2": -2.13, "RPBE": -2.16, "BEEF-vdW": -2.19, "r²SCAN+rVV10": -2.4}, {"member": "Ni at 1.4 and 4.3 Å in NiAl(100)", "note": "The clean slab may be a magnet, as its test with spin gave no usable energy. The state at 1.4 Å isn't the lowest that was found. A structure with the guest over 2.4 Å from the site lies 2.65 eV lower, in rev-vdW-DF2 on the structures' mesh, and such structures weren't sought for themselves."}, {"member": "Pd at 0.0 and 3.9 Å in Pd(100)", "rev-vdW-DF2": -0.8, "RPBE": -0.81}, {"member": "Pd at 0.0 and 4.5 Å in Pd(111)", "rev-vdW-DF2": -0.7}, {"member": "Pt at 0.0 and 4.6 Å in Pt(111)", "note": "At 0.0 Å the guest lies 0.8 Å off the site, beside or over the vacancy, rather than in it."}, {"member": "Pt at 1.0 and 4.0 Å in PtSi(011)", "note": "At 1.0 Å the guest lies 1.8 Å off the site, beside or over the vacancy, rather than in it."}, {"member": "Rh at 0.0 and 3.7 Å in Rh(100)", "note": "The state at 1.8 Å isn't the lowest that was found. A structure with the guest over 2.4 Å from the site lies 0.49 eV lower, in rev-vdW-DF2 on the structures' mesh, and such structures weren't sought for themselves.", "rev-vdW-DF2": -1.51, "RPBE": -1.46, "BEEF-vdW": -1.42, "r²SCAN+rVV10": -1.64}, {"member": "Rh at 0.0 and 4.3 Å in Rh(111)", "rev-vdW-DF2": -1.31, "RPBE": -1.26, "BEEF-vdW": -1.24, "r²SCAN+rVV10": -1.41}, {"member": "Rh at 0.0 and 4.5 Å in Rh(211)", "rev-vdW-DF2": -2.26, "RPBE": -2.17, "BEEF-vdW": -2.09, "r²SCAN+rVV10": -2.44}, {"member": "Rh at 0.0 and 5.2 Å in Rh(110)", "rev-vdW-DF2": -1.92, "RPBE": -1.81, "BEEF-vdW": -1.76, "r²SCAN+rVV10": -2.05}, {"member": "Rh at 0.2 and 4.3 Å in RhAl(110)", "note": "At 0.2 Å the guest lies 1.7 Å off the site, beside or over the vacancy, rather than in it. The state at 2.3 Å isn't the lowest that was found. A structure with one of the film's atoms moved by over 1.5 Å lies 0.08 eV lower, in rev-vdW-DF2 on the structures' mesh, and such structures weren't sought for themselves.", "rev-vdW-DF2": -1.96, "RPBE": -1.88, "BEEF-vdW": -1.86, "r²SCAN+rVV10": -2.26}, {"member": "Rh at 0.5 and 3.3 Å in MnP-type RhSi(011)", "note": "At 0.5 Å the guest lies 1.4 Å off the site, beside or over the vacancy, rather than in it. The state at 0.8 Å isn't the lowest that was found. A structure with the guest over 2.4 Å from the site lies 0.17 eV lower, in rev-vdW-DF2 on the structures' mesh, and such structures weren't sought for themselves. The state at 3.3 Å has a whole plane of the film shifted sideways by 0.4 Å, so its energy may depend on the slab's size.", "rev-vdW-DF2": -1.19, "RPBE": -1.21, "BEEF-vdW": -1.29, "r²SCAN+rVV10": -1.41}, {"member": "Ru at 0.0 and 3.9 Å in Ru(10-15)", "rev-vdW-DF2": -2.9, "RPBE": -2.8, "BEEF-vdW": -2.76, "r²SCAN+rVV10": -3.11}, {"member": "Ru at 0.0 and 4.2 Å in Ru(0001)", "rev-vdW-DF2": -1.96, "RPBE": -1.89, "BEEF-vdW": -1.87, "r²SCAN+rVV10": -2.12}, {"member": "Ru at 0.0 and 4.2 Å in RuAl(110)", "rev-vdW-DF2": -1.79, "RPBE": -1.62, "BEEF-vdW": -1.67, "r²SCAN+rVV10": -1.88}, {"member": "Ru at 0.0 and 4.4 Å in Ru(10-11)", "rev-vdW-DF2": -2.33, "RPBE": -2.23, "BEEF-vdW": -2.21, "r²SCAN+rVV10": -2.49}, {"member": "Ru at 0.0 and 4.6 Å in Ru(10-10)", "rev-vdW-DF2": -2.61, "RPBE": -2.53, "BEEF-vdW": -2.51, "r²SCAN+rVV10": -2.8}, {"member": "Ru at 1.3 and 4.3 Å in RuAl(100)", "note": "The state at 1.3 Å may be a magnet, as its test with spin gave no usable energy. The state at 1.3 Å isn't the lowest that was found. A structure with the guest over 2.4 Å from the site lies 1.01 eV lower, in rev-vdW-DF2 on the structures' mesh, and such structures weren't sought for themselves.", "rev-vdW-DF2": 0.48}, {"member": "Sc at 0.0 and 4.8 Å in ScSi(010)", "note": "At 0.0 Å the guest lies 1.6 Å off the site, beside or over the vacancy, rather than in it. At 4.8 Å the guest lies 1.0 Å off the site, beside or over the vacancy, rather than in it. The state at 0.0 Å may be a magnet, as its test with spin gave no usable energy. The state at 0.0 Å isn't the lowest that was found. A structure with the guest over 2.4 Å from the site lies 1.01 eV lower, in rev-vdW-DF2 on the structures' mesh, and such structures weren't sought for themselves.", "RPBE": -1.26, "r²SCAN+rVV10": -1.27}, {"member": "Sc at 0.2 and 4.9 Å in Al₃Sc(111)", "note": "At 0.2 Å the guest lies 1.0 Å off the site, beside or over the vacancy, rather than in it. At 4.9 Å the guest lies 1.0 Å off the site, beside or over the vacancy, rather than in it.", "rev-vdW-DF2": -0.93, "RPBE": -0.86, "BEEF-vdW": -0.98, "r²SCAN+rVV10": -1.08}, {"member": "Si at 0.0 and 3.2 Å in Mo₃Si(110)", "RPBE": -1.44, "BEEF-vdW": -1.43}, {"member": "Si at 0.0 and 3.8 Å in CoSi₂(110)"}, {"member": "Si at 0.0 and 4.1 Å in NbSi₂(10-12)"}, {"member": "Si at 0.0 and 4.2 Å in MnP-type RhSi(011)", "rev-vdW-DF2": -0.2}, {"member": "Si at 0.0 and 4.2 Å in TaSi₂(10-12)"}, {"member": "Si at 0.0 and 4.4 Å in C54-TiSi₂(111)"}, {"member": "Si at 0.0 and 4.4 Å in tetragonal MoSi₂(112)"}, {"member": "Si at 0.0 and 4.4 Å in tetragonal WSi₂(112)"}, {"member": "Si at 0.0 and 4.5 Å in IrSi(011)", "rev-vdW-DF2": -0.4}, {"member": "Si at 0.0 and 4.5 Å in hexagonal MoSi₂(10-11)", "rev-vdW-DF2": -0.92, "RPBE": -1.02, "BEEF-vdW": -1.03}, {"member": "Si at 0.0 and 4.5 Å in tetragonal MoSi₂(110)", "BEEF-vdW": -0.3}, {"member": "Si at 0.0 and 4.6 Å in C54-TiSi₂(131)", "rev-vdW-DF2": -0.42, "RPBE": -0.48, "BEEF-vdW": -0.5}, {"member": "Si at 0.0 and 4.9 Å in NiSi(111)", "rev-vdW-DF2": -0.61}, {"member": "Si at 0.0 and 5.0 Å in NiSi(010)", "note": "The state at 0.0 Å may be a magnet, as its test with spin gave no usable energy.", "RPBE": -0.61, "BEEF-vdW": -0.6, "r²SCAN+rVV10": -0.59}, {"member": "Si at 0.0 and 5.0 Å in TiSi(210)"}, {"member": "Si at 0.0 and 5.1 Å in PtSi(011)", "RPBE": -1.03, "BEEF-vdW": -0.99}, {"member": "Si at 0.0 and 5.1 Å in Ti₅Si₃(0001)"}, {"member": "Si at 0.0 and 5.4 Å in C49-TiSi₂(021)", "RPBE": -0.86}, {"member": "Si at 0.0 and 5.6 Å in ZrSi₂(021)", "rev-vdW-DF2": -0.81, "RPBE": -0.9, "r²SCAN+rVV10": -0.92}, {"member": "Si at 0.0 and 6.1 Å in CoSi₂(111)", "rev-vdW-DF2": -0.7}, {"member": "Si at 0.4 and 5.4 Å in ScSi(010)", "note": "The state at 2.1 Å may be a magnet, as its test with spin gave no usable energy. The state at 5.4 Å may be a magnet, as its test with spin gave no usable energy.", "rev-vdW-DF2": 0.1, "RPBE": 0.08, "BEEF-vdW": 0.08}, {"member": "Si at 0.6 and 3.5 Å in δ-Ni₂Si(100)", "note": "The clean slab may be a magnet, as its test with spin gave no usable energy.", "r²SCAN+rVV10": -0.92}, {"member": "Ta at 0.6 and 3.7 Å in ε-TaN(10-11)", "note": "At 0.6 Å the guest lies 2.3 Å off the site, beside or over the vacancy, rather than in it. The state at 0.9 Å isn't the lowest that was found. A structure with one of the film's atoms moved by over 1.5 Å lies 0.61 eV lower, in rev-vdW-DF2 on the structures' mesh, and such structures weren't sought for themselves. The state at 3.7 Å isn't the lowest that was found. A structure with one of the film's atoms moved by over 1.5 Å lies 0.97 eV lower, in rev-vdW-DF2 on the structures' mesh, and such structures weren't sought for themselves.", "rev-vdW-DF2": -4.35, "RPBE": -4.49, "BEEF-vdW": -4.51, "r²SCAN+rVV10": -4.75}, {"member": "Ta at 0.8 and 4.2 Å in TaSi₂(10-12)", "note": "At 0.8 Å the guest lies 2.1 Å off the site, beside or over the vacancy, rather than in it. At 4.2 Å the guest lies 0.9 Å off the site, beside or over the vacancy, rather than in it. The state at 1.2 Å isn't the lowest that was found. A structure with the guest over 2.4 Å from the site lies 0.44 eV lower, in rev-vdW-DF2 on the structures' mesh, and such structures weren't sought for themselves. The state at 3.3 Å isn't the lowest that was found. A structure with one of the film's atoms moved by over 1.5 Å lies 0.65 eV lower, in rev-vdW-DF2 on the structures' mesh, and such structures weren't sought for themselves. The state at 4.2 Å isn't the lowest that was found. A structure with one of the film's atoms moved by over 1.5 Å lies 0.33 eV lower, in rev-vdW-DF2 on the structures' mesh, and such structures weren't sought for themselves.", "rev-vdW-DF2": -2.01, "RPBE": -2.08, "BEEF-vdW": -2.22, "r²SCAN+rVV10": -2.37}, {"member": "Ta at 1.3 and 4.0 Å in Al₃Ta(110)", "note": "At 1.3 Å the guest lies 1.6 Å off the site, beside or over the vacancy, rather than in it. At 4.0 Å the guest lies 1.5 Å off the site, beside or over the vacancy, rather than in it.", "rev-vdW-DF2": -0.2}, {"member": "Ti at 0.0 and 4.5 Å in Ti(0001)", "note": "The clean slab is 0.02 eV lower with spin in rev-vdW-DF2, with a moment of 5.1 μB. Every method's energy includes that gain, and the structure wasn't relaxed with it. The state at 2.2 Å may be a magnet, as its test with spin gave no usable energy.", "RPBE": -0.93}, {"member": "Ti at 0.0 and 4.6 Å in C54-TiSi₂(131)", "note": "The state at 0.0 Å isn't the lowest that was found. A structure with the guest over 2.4 Å from the site lies 0.28 eV lower, in rev-vdW-DF2 on the structures' mesh, and such structures weren't sought for themselves. The state at 0.6 Å may be a magnet, as its test with spin gave no usable energy. The state at 0.6 Å isn't the lowest that was found. A structure with the guest over 2.4 Å from the site lies 0.35 eV lower, in rev-vdW-DF2 on the structures' mesh, and such structures weren't sought for themselves. The state at 2.8 Å isn't the lowest that was found. A structure with one of the film's atoms moved by over 1.5 Å lies 0.37 eV lower, in rev-vdW-DF2 on the structures' mesh, and such structures weren't sought for themselves.", "rev-vdW-DF2": -2.52, "RPBE": -2.47, "BEEF-vdW": -2.58, "r²SCAN+rVV10": -2.72}, {"member": "Ti at 0.2 and 4.2 Å in TiN(100)", "note": "At 0.2 Å the guest lies 1.6 Å off the site, beside or over the vacancy, rather than in it.", "rev-vdW-DF2": -2.0, "RPBE": -2.15, "BEEF-vdW": -2.19, "r²SCAN+rVV10": -2.49}, {"member": "Ti at 0.2 and 5.1 Å in Ti₅Si₃(0001)", "note": "At 0.2 Å the guest lies 1.8 Å off the site, beside or over the vacancy, rather than in it. At 5.1 Å the guest lies 1.8 Å off the site, beside or over the vacancy, rather than in it. The state at 1.1 Å wasn't fully relaxed, and has a force of 0.08 eV/Å.", "RPBE": -1.44, "BEEF-vdW": -1.55, "r²SCAN+rVV10": -1.6}, {"member": "Ti at 0.4 and 5.1 Å in TiSi(210)", "note": "At 5.1 Å the guest lies 0.8 Å off the site, beside or over the vacancy, rather than in it. The state at 3.1 Å isn't the lowest that was found. A structure with one of the film's atoms moved by over 1.5 Å lies 0.15 eV lower, in rev-vdW-DF2 on the structures' mesh, and such structures weren't sought for themselves.", "rev-vdW-DF2": -1.73, "RPBE": -1.66, "BEEF-vdW": -1.74, "r²SCAN+rVV10": -1.83}, {"member": "Ti at 1.0 and 4.5 Å in C49-TiSi₂(021)", "note": "At 1.0 Å the guest lies 1.8 Å off the site, beside or over the vacancy, rather than in it. At 4.5 Å the guest lies 0.9 Å off the site, beside or over the vacancy, rather than in it. The state at 1.0 Å isn't the lowest that was found. A structure with the guest over 2.4 Å from the site lies 0.47 eV lower, in rev-vdW-DF2 on the structures' mesh, and such structures weren't sought for themselves. The state at 1.3 Å isn't the lowest that was found. A structure with the guest over 2.4 Å from the site lies 0.42 eV lower, in rev-vdW-DF2 on the structures' mesh, and such structures weren't sought for themselves. The state at 4.5 Å isn't the lowest that was found. A structure with one of the film's atoms moved by over 1.5 Å lies 1.20 eV lower, in rev-vdW-DF2 on the structures' mesh, and such structures weren't sought for themselves.", "rev-vdW-DF2": -1.75, "RPBE": -1.83, "BEEF-vdW": -1.88, "r²SCAN+rVV10": -2.13}, {"member": "Ti at 1.0 and 4.7 Å in C54-TiSi₂(111)", "note": "At 1.0 Å the guest lies 1.8 Å off the site, beside or over the vacancy, rather than in it. The state at 1.0 Å isn't the lowest that was found. A structure with the guest over 2.4 Å from the site lies 0.04 eV lower, in rev-vdW-DF2 on the structures' mesh, and such structures weren't sought for themselves. The state at 1.8 Å isn't the lowest that was found. A structure with the guest over 2.4 Å from the site lies 0.47 eV lower, in rev-vdW-DF2 on the structures' mesh, and such structures weren't sought for themselves.", "rev-vdW-DF2": -1.79, "RPBE": -1.92, "BEEF-vdW": -1.98, "r²SCAN+rVV10": -2.16}, {"member": "Ti at 1.3 and 4.0 Å in Al₃Ti(110)", "note": "At 1.3 Å the guest lies 1.7 Å off the site, beside or over the vacancy, rather than in it. At 4.0 Å the guest lies 1.6 Å off the site, beside or over the vacancy, rather than in it.", "rev-vdW-DF2": 0.2}, {"member": "Ti at 1.3 and 4.2 Å in γ-TiAl(110)"}, {"member": "W at 0.0 and 4.4 Å in W(110)", "rev-vdW-DF2": -2.41, "RPBE": -2.42, "BEEF-vdW": -2.51, "r²SCAN+rVV10": -2.74}, {"member": "W at 0.0 and 4.6 Å in W(100)", "note": "The state at 0.0 Å isn't the lowest that was found. A structure with the guest over 2.4 Å from the site lies 0.67 eV lower, in rev-vdW-DF2 on the structures' mesh, and such structures weren't sought for themselves.", "rev-vdW-DF2": -3.65, "RPBE": -3.7, "BEEF-vdW": -3.77, "r²SCAN+rVV10": -4.04}, {"member": "W at 1.2 and 5.1 Å in tetragonal WSi₂(112)", "note": "At 1.2 Å the guest lies 2.3 Å off the site, beside or over the vacancy, rather than in it. The state at 3.1 Å isn't the lowest that was found. A structure with one of the film's atoms moved by over 1.5 Å lies 0.76 eV lower, in rev-vdW-DF2 on the structures' mesh, and such structures weren't sought for themselves.", "rev-vdW-DF2": -2.09, "RPBE": -2.15, "BEEF-vdW": -2.21, "r²SCAN+rVV10": -2.6}, {"member": "Zr at 1.1 and 4.6 Å in ZrSi₂(021)", "note": "At 1.1 Å the guest lies 1.0 Å off the site, beside or over the vacancy, rather than in it. At 4.6 Å the guest lies 0.8 Å off the site, beside or over the vacancy, rather than in it. The state at 1.1 Å has a whole plane of the film shifted sideways by 0.3 Å, so its energy may depend on the slab's size. The state at 1.1 Å isn't the lowest that was found. A structure with one of the film's atoms moved by over 1.5 Å lies 0.59 eV lower, in rev-vdW-DF2 on the structures' mesh, and such structures weren't sought for themselves. The state at 4.6 Å isn't the lowest that was found. A structure with one of the film's atoms moved by over 1.5 Å lies 0.27 eV lower, in rev-vdW-DF2 on the structures' mesh, and such structures weren't sought for themselves.", "RPBE": -0.82, "r²SCAN+rVV10": -0.9}]}]}